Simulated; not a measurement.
{"formula": "MnNb3O6", "space_group": "C2/m", "property": "band gap and magnetic moments under pressure", "method": {"name": "r²SCAN+U (U = 1.7 eV on Mn), from cells of slightly less and more volume with the shape and atoms relaxed, at 0 K", "program": "dft", "known_error": "In our tests of r²SCAN on nine mostly stiff crystals without moments, the gap's dE/d ln V was on average 1.0 eV from the measured one and its dE/dP 7 meV per GPa, though a soft crystal's error per GPa can be many times that, and those tests say nothing of a magnet's slopes."}, "notes": ["The remaining notes are on the crystal's structure and ground state.", "In our tests on oxides of divalent Mn or Ni, the gap in r²SCAN with a U was mostly too narrow, by up to 1.8 eV.", "r²SCAN+U can choose the wrong magnetic order, or give one to a crystal that really has none."], "caution": "Some of these results are doubtful; see the notes after them.", "values": {"gap_slope_with_pressure_meV_per_GPa": -4.6, "gap_slope_with_log_volume_eV": 0.89, "least_direct_gap_slope_with_log_volume_eV": 3.02, "log_moment_slope_with_log_volume": 0.31, "hydrostatic_bulk_modulus_GPa": 193}, "structure": {"cell": {"a": 9.661, "b": 10.153, "c": 6.562, "beta": 132.7}, "sites": [["Mn", "4i", 0.0187, 0, 0.2667], ["Nb", "4i", 0.4994, 0, 0.1965], ["Nb", "8j", 0.2219, 0.276, 0.2205], ["O", "4g", 0, 0.1497, 0], ["O", "4h", 0, 0.1464, 0.5], ["O", "8j", 0.1922, 0.3639, 0.9158], ["O", "8j", 0.198, 0.3663, 0.4728]], "relaxed_in": "r²SCAN+U (U = 1.7 eV on Mn)", "starting_structure": "a measured one from the Crystallography Open Database"}, "ground_state": {"method": "r²SCAN+U", "program": "dft", "energy_above_hull_meV_per_atom": 21, "band_gap_eV": 0.1, "magnetic_order": "antiferromagnetic"}, "notes_on_the_results": {"notes": ["With 1% less and more volume (steps of 0.01 in ln V), and the shape and atoms relaxed, in the same magnetic order, the pressure changes by +1.97 and −1.88 GPa, which is a bulk modulus of 193 GPa. Each 1% of volume changes a by 0.37%, b by 0.25% and c by 0.40%, and the angles too.", "The r²SCAN+U gap changes by −10 meV when squeezed and by +8 meV when stretched, so dE/d ln V is 0.89 eV and dE/dP is −4.6 meV per GPa.", "The least direct gap changes by −31 meV when squeezed and by +30 meV when stretched, so its dE/d ln V is 3.02 eV and its dE/dP is −15.7 meV per GPa.", "The integral of the spin density's size, which is 0.58 μB per atom, changes by −0.32% when squeezed and by +0.30% when stretched, so d ln m/d ln V is 0.31.", "A slope of under 1 eV in the volume is within the method's error, so even its sign is unsure.", "The remaining notes are on the crystal's structure and ground state.", "The crystal's relaxation began in space group Immm with 20 atoms in the primitive cell, and didn't keep that symmetry."]}, "run_times": {"this_property": ["r²SCAN+U relaxation in a fixed cell, 7 runs (40 atoms, 96 k-points, spin-polarised): from 44 s (2 steps) to 1.9 min (6 steps) on 16 vCPUs (AMD EPYC), summing to 9.6 min.", "r²SCAN+U single point with band energies, 3 runs (40 atoms, 96 k-points, bands at 81 k-points, spin-polarised): 74 s to 2.1 min each on 16 vCPUs, summing to 4.6 min.", "Together these used 3.8 vCPU-hours."]}}